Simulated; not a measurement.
{"formula": "Rh4Zn3Sn", "space_group": "P4/mmm", "property": "electric field gradients and quadrupole couplings", "method": {"name": "r²SCAN", "program": "dft", "known_error": "In our tests on 74 crystals, 83 quadrupole couplings of various elements lay typically 10% from the measured ones, and within 25% four times in five, though small ones can be far off."}, "notes": ["The gradients are for atoms at rest. Vzz is the tensor's principal value of largest size. A coupling is the size of eQVzz/h, for the isotope's tabulated quadrupole moment Q (Stone, IAEA, INDC(NDS)-0833, 2021). A site's number counts its element's sites in the structure's order.", "Spin–orbit coupling is left out, which can move the gradients at and beside Sn. In our tests it moved some heavy elements' by next to nothing, and Bi's in Bi₂Se₃ by over half."], "caution": "Some of these results are doubtful; see the notes after them.", "structure": {"cell": {"a": 4.308, "c": 6.068}, "sites": [["Rh", "4i", 0, 0.5, 0.244], ["Zn", "1a", 0, 0, 0], ["Zn", "1b", 0, 0, 0.5], ["Zn", "1c", 0.5, 0.5, 0], ["Sn", "1d", 0.5, 0.5, 0.5]], "relaxed_in": "r²SCAN", "starting_structure": "a calculated one from the Open Quantum Materials Database"}, "values": {"sites": {"Rh": {"Vzz_1e21_V_per_m2": -2.03, "asymmetry": 0.92}, "Zn1": {"Vzz_1e21_V_per_m2": -0.16, "asymmetry": 0.0, "Vzz_axis": "along c", "isotope": "67Zn", "quadrupole_coupling_size_MHz": 0.481, "highest_NQR_line_MHz": 0.144}, "Zn2": {"Vzz_1e21_V_per_m2": -1.21, "asymmetry": 0.0, "Vzz_axis": "along c", "isotope": "67Zn", "quadrupole_coupling_size_MHz": 3.56, "highest_NQR_line_MHz": 1.07}, "Zn3": {"Vzz_1e21_V_per_m2": 1.2, "asymmetry": 0.0, "Vzz_axis": "along c", "isotope": "67Zn", "quadrupole_coupling_size_MHz": 3.55, "highest_NQR_line_MHz": 1.06}, "Sn": {"Vzz_1e21_V_per_m2": 0.94, "asymmetry": 0.0}}}, "ground_state": {"method": "r²SCAN", "program": "dft", "energy_above_hull_meV_per_atom": 0, "magnetic_order": "none"}, "notes_on_the_results": {"notes": ["At Rh and Sn, a coarser mesh of k-points may change the gradient by up to a quarter, or by 0.04 × 10²¹ V/m² where it is small.", "Where the asymmetry is near 1, Vzz's sign and axis say little."]}, "run_times": {"this_property": ["r²SCAN single point with electric field gradients (8 atoms, 3,528 k-points): 15 s on 16 vCPUs (AMD EPYC).", "r²SCAN single point with electric field gradients (8 atoms, 1,694 k-points): 21 s on 4 vCPUs (AMD EPYC).", "Together these used 5.4 vCPU-minutes."]}}